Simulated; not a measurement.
{"formula": "La2Ga2Si", "space_group": "Cmcm", "property": "electric field gradients and quadrupole couplings", "method": {"name": "r²SCAN", "program": "dft", "known_error": "In our tests on 74 crystals, none a known magnet or with a U, 83 quadrupole couplings lay typically 10% from the measured ones, but small ones can be far off, and in four salts with nearly degenerate d orbitals Fe's Mössbauer splittings were mostly 1.6 to 3 times too large."}, "notes": ["The gradients are for atoms at rest. Vzz is the tensor's principal value of largest size. A coupling is the size of eQVzz/h, for the isotope's tabulated quadrupole moment Q (Stone, IAEA, INDC(NDS)-0833, 2021). A site's number counts its element's sites in the structure's order.", "The gradients are those of the magnetic state, whose order, uneven filling of the orbitals or slight distortion can give a site a gradient or an asymmetry that the structure's symmetry forbids. Where it makes a site's atoms differ, the largest is given. An NQR line leaves out the hyperfine field of that order, which would split it.", "The remaining notes are on the crystal's structure and ground state.", "r²SCAN can give a metal moments that are too large, or that the real one lacks, and can choose the wrong order."], "caution": "Some of these results are doubtful; see the notes after them.", "values": {"sites": {"La1": {"Vzz_1e21_V_per_m2": -2.2, "asymmetry": 0.55, "isotope": "139La", "quadrupole_coupling_size_MHz": 11.0, "highest_NQR_line_MHz": 2.27}, "La2": {"Vzz_1e21_V_per_m2": -2.25, "asymmetry": 0.49, "isotope": "139La", "quadrupole_coupling_size_MHz": 11.2, "highest_NQR_line_MHz": 2.34}, "Ga1": {"Vzz_1e21_V_per_m2": -3.5, "asymmetry": 0.69, "Vzz_axis": "along c", "isotope": "69Ga", "quadrupole_coupling_size_MHz": 14.5, "highest_NQR_line_MHz": 7.79}, "Ga2": {"Vzz_1e21_V_per_m2": -0.7, "asymmetry": 0.8, "Vzz_axis": "along b (towards a neighbouring Ga)", "isotope": "69Ga", "quadrupole_coupling_size_MHz": 2.89, "highest_NQR_line_MHz": 1.59}, "Si": {"Vzz_1e21_V_per_m2": -2.2, "asymmetry": 0.82}}}, "structure": {"cell": {"a": 4.163, "b": 26.423, "c": 4.482}, "sites": [["La", "4c", 0, 0.0732, 0.25], ["La", "4c", 0, 0.7043, 0.25], ["Ga", "4c", 0, 0.3828, 0.25], ["Ga", "4c", 0, 0.4773, 0.25], ["Si", "4c", 0, 0.8295, 0.25]], "relaxed_in": "r²SCAN", "starting_structure": "a calculated one from the Open Quantum Materials Database"}, "ground_state": {"method": "r²SCAN", "program": "dft", "energy_above_hull_meV_per_atom": 9, "magnetic_order": "ferromagnetic", "kind_of_order_is_decided_in_this_method": false}, "notes_on_the_results": {"notes": ["By Löwdin's projections, Ga1's p orbital along the axis of Vzz holds 0.89 electrons, and the two across it 0.73 each on average; Ga2's p orbital along the axis of Vzz holds 0.74 electrons, and the two across it 0.77 each on average. These counts move charge from anions to cations, so they compare only between sites with like neighbours, and to about 0.03 electron. In our tests an imbalance of under 0.2 electron followed the gradient poorly.", "At La1, La2 and Si, a coarser mesh of k-points may change the gradient by up to a quarter, or by 0.04 × 10²¹ V/m² where it is small.", "Where the asymmetry is near 1, Vzz's sign and axis say little.", "The remaining notes are on the crystal's structure and ground state.", "The magnetic order is undecided, since the lowest states are too close to rank with confidence."]}, "run_times": {"this_property": ["r²SCAN single point with electric field gradients, 2 runs (10 atoms, spin-polarised): 61 s (810 k-points) and 2.5 min (1,600 k-points) on 16 vCPUs (AMD EPYC).", "r²SCAN single point (10 atoms, 480 k-points, spin-polarised): 59 s on 16 vCPUs (AMD EPYC).", "Together these used 72 vCPU-minutes."]}}